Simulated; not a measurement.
{"formula": "La4Ru2Zn3", "space_group": "C2/m", "property": "electric field gradients and quadrupole couplings", "method": {"name": "r²SCAN", "program": "dft", "known_error": "In our tests on 74 crystals, 83 quadrupole couplings of various elements lay typically 10% from the measured ones, and within 25% four times in five, though small ones can be far off."}, "notes": ["The gradients are for atoms at rest. Vzz is the tensor's principal value of largest size. A coupling is the size of eQVzz/h, for the isotope's tabulated quadrupole moment Q (Stone, IAEA, INDC(NDS)-0833, 2021). A site's number counts its element's sites in the structure's order."], "caution": "Some of these results are doubtful; see the notes after them.", "structure": {"cell": {"a": 16.309, "b": 4.064, "c": 7.477, "beta": 115.84}, "sites": [["La", "4i", 0.2209, 0, 0.1825], ["La", "4i", 0.431, 0, 0.6212], ["Ru", "4i", 0.4156, 0, 0.0565], ["Zn", "2a", 0, 0, 0], ["Zn", "4i", 0.1005, 0, 0.7365]], "relaxed_in": "r²SCAN", "starting_structure": "a calculated one from the Alexandria database"}, "values": {"sites": {"La1": {"Vzz_1e21_V_per_m2": -9.06, "asymmetry": 0.51, "Vzz_axis": "at 64° to its shortest bond (to Ru)", "isotope": "139La", "quadrupole_coupling_size_MHz": 45.1, "highest_NQR_line_MHz": 9.41}, "La2": {"Vzz_1e21_V_per_m2": 16.3, "asymmetry": 0.05, "Vzz_axis": "at 24° to its shortest bond (to Ru)", "isotope": "139La", "quadrupole_coupling_size_MHz": 81.2, "highest_NQR_line_MHz": 17.4}, "Ru": {"Vzz_1e21_V_per_m2": 16.7, "asymmetry": 0.58, "isotope": "101Ru", "quadrupole_coupling_size_MHz": 185, "highest_NQR_line_MHz": 52.6}, "Zn1": {"Vzz_1e21_V_per_m2": 8.17, "asymmetry": 0.39, "isotope": "67Zn", "quadrupole_coupling_size_MHz": 24.1, "highest_NQR_line_MHz": 7.03}, "Zn2": {"Vzz_1e21_V_per_m2": 3.96, "asymmetry": 0.87, "isotope": "67Zn", "quadrupole_coupling_size_MHz": 11.7, "highest_NQR_line_MHz": 3.15}}}, "ground_state": {"method": "r²SCAN", "program": "dft", "energy_above_hull_meV_per_atom": 80, "magnetic_order": "none"}, "notes_on_the_results": {"notes": ["At Ru, Zn1 and Zn2, a coarser mesh of k-points may change the gradient by up to a quarter, or by 0.04 × 10²¹ V/m² where it is small.", "Where the asymmetry is near 1, Vzz's sign and axis say little."]}, "run_times": {"this_property": ["r²SCAN single point with electric field gradients, 2 runs (9 atoms): 30 s (1,024 k-points) and 52 s (1,920 k-points) on 16 vCPUs (AMD EPYC)."]}}